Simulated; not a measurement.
{"formula": "SrZn(AsO4)(OH)", "space_group": "P2_12_12_1", "property": "a calculation that gave no result", "of": {"calculation": "Bader's analysis"}, "method": {"name": "Bader's analysis, for the crystal as relaxed in r²SCAN", "program": "dft"}, "notes": ["The remaining notes are on the crystal's structure and ground state.", "The gap in r²SCAN is typically 20 to 30% too narrow, by our tests."], "structure": {"cell": {"a": 6.035, "b": 7.656, "c": 9.276}, "sites": [["Sr", "4a", 0.0278, 0.1341, 0.1687], ["Zn", "4a", 0.2345, 0.268, 0.5094], ["H", "4a", 0.0144, 0.0031, 0.4917], ["As", "4a", 0.0136, 0.6217, 0.6841], ["O", "4a", 0.005, 0.1115, 0.4365], ["O", "4a", 0.0096, 0.9462, 0.9293], ["O", "4a", 0.0671, 0.7917, 0.5728], ["O", "4a", 0.2288, 0.1457, 0.725], ["O", "4a", 0.2392, 0.6078, 0.7931]], "relaxed_in": "r²SCAN", "starting_structure": "a calculated one from the Materials Project"}, "ground_state": {"method": "r²SCAN", "program": "dft", "energy_above_hull_meV_per_atom": 0, "magnetic_order": "none"}, "notes_on_the_results": {"notes": ["The DFT code has no result, since this run didn't finish."]}, "run_times": {"this_calculation": ["r²SCAN single point with Bader charges, stopped by an error, 3 runs (36 atoms, 90 k-points): 98 s to 3.0 min each on 16 vCPUs (AMD EPYC), summing to 6.9 min."]}}